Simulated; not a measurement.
{"formula": "ZrGe2O6", "space_group": "C2/c", "property": "point defect", "of": {"defect": "O vacancy", "site": ["O", "8f", 0.1339, 0.492, 0.9538]}, "method": {"name": "r²SCAN supercell at one k-point, searched from several starting structures in PBEsol, corrected for its size, and set against HSE06's band edges", "program": "VASP 6.6.1, with our DFT code for the band edges and the permittivity, and pydefect 0.10.1 for the correction", "known_error": "Seven anion vacancies' levels were 0.6 eV from measured ones on average; formation energies were 0.5 eV off for Schottky and Frenkel pairs, nearly all in halides, and a like calculation of neutral oxygen vacancies was 0.8 eV off."}, "notes": ["The remaining notes are on the crystal's structure and ground state.", "The gap in r²SCAN is typically 20 to 30% too narrow, by our tests."], "caution": "Some of these results are doubtful; see the notes after them.", "structure": {"cell": {"a": 10.239, "b": 9.358, "c": 5.659, "beta": 109.38}, "sites": [["Zr", "4e", 0, 0.1094, 0.25], ["Ge", "8f", 0.2014, 0.4182, 0.2507], ["O", "8f", 0.1159, 0.0618, 0.6303], ["O", "8f", 0.1339, 0.492, 0.9538], ["O", "8f", 0.1455, 0.2426, 0.23]], "relaxed_in": "r²SCAN", "starting_structure": "a calculated one from the Alexandria database"}, "values": {"host_band_gap_eV": 6.05, "stable_charges": [2, 0, -1, -2], "transition_levels": [{"charges": "+2/0", "above_valence_band_eV": 3.01, "below_conduction_band_eV": 3.04}, {"charges": "0/-1", "above_valence_band_eV": 4.92, "below_conduction_band_eV": 1.13}, {"charges": "-1/-2", "above_valence_band_eV": 4.98, "below_conduction_band_eV": 1.07}], "formation_energy_with_fermi_level_at_valence_band_top_eV": {"+2": -5.54, "0": 0.47, "-1": 5.4, "-2": 10.38}, "formation_energy_with_fermi_level_in_mid_gap_eV": 0.47, "growth_for_these_energies": {"favours_the_defect": "most", "chemical_potentials_from_elements_at_0_K_eV": {"O": -2.73}, "in_equilibrium_with": ["the phases into which the crystal would decompose, in its place", "elemental Ge", "solid GeO₂ from the Materials Project"]}, "opposite_growth": {"chemical_potentials_from_elements_at_0_K_eV": {"O": -1.1}, "in_equilibrium_with": ["the phases into which the crystal would decompose, in its place", "O₂ gas at 1000 K and 1 bar"], "adds_to_formation_energy_eV": 1.63}, "unpaired_electrons": {"+2": 0, "0": 0, "-1": 1, "-2": 0}, "capture_of_a_carrier": {"charge_before": -1, "captures": "hole", "zero_phonon_line_eV": 4.92, "relaxation_energy_eV": 1.33, "mean_phonon_energy_meV": 61, "huang_rhys_factor": null, "classical_barrier_to_nonradiative_capture_eV": 2.44, "emission_peak_if_radiative_eV": 3.6, "emission_width_at_300_K_eV": 0.74}}, "ground_state": {"method": "r²SCAN", "program": "our DFT code", "energy_above_hull_meV_per_atom": 69, "magnetic_order": "none"}, "notes_on_the_results": {"notes": ["Charges from +2 to −2 were calculated, in a supercell of 72 atoms whose images lie 10.2 Å apart. There, at one mean-value k-point, away from Γ, VASP relaxed 17 defect structures with PBEsol, and then, with r²SCAN, the best at each charge that the defect held. A relaxation stops, often at its first step in the second functional, once it is predicted to gain under 4 meV more in the first or 8 meV in the second, and that gain is counted. One that runs out of steps may have up to 50 meV left. The size correction (after Kumagai and Oba) uses a static permittivity of 7.7 to 9.5 by axis. Of three sites it is on the one that is lowest at a charge of +2, by 0.81 and 1.45 eV in PBEsol. Its other charges were started only there, and on another site its levels may differ.", "Aligned by the mean electrostatic potential, HSE06's valence-band top lies 0.83 eV below r²SCAN's, and its conduction-band bottom 0.37 eV above r²SCAN's, whose gap is 4.86 eV with the supercell's settings. Unless it is said below, a deep level stays put while those edges move, so its depth changes by that edge's shift.", "The level (+2/0) takes more than one electron at once (negative U), and there the charge +1 lies 1.21 eV higher.", "At a charge of +2, one Ge atom nearby moves 1.4 Å away from the site, and then has 4 O at 1.73 to 1.89 Å, while one other Ge atom moves 0.8 Å away from the site. At a charge of 0, its 2 nearest Ge (at first 1.74 Å away) move by 0.2 to 0.5 Å inwards. At a charge of −1, with one unpaired electron and 65% of the atoms' spin on two Ge and one O, its 2 nearest Ge (at first 1.74 Å away) move by 0.1 to 0.4 Å inwards. At a charge of −2, one O atom nearby moves 1.0 Å away from the site, and then has 2 Ge at 1.75 to 1.89 Å, while one other O atom moves 0.6 Å towards the site.", "These energies put the crystal 69 meV per atom above its competing phases of other formulas, so it is taken as level with them, which narrows the chemical potentials' range or fixes them.", "At a charge of −1 the defect can capture a hole from the valence-band top, which frees 4.92 eV. The atoms then move, by 10.9 amu^½ Å in mass-weighted distance, and give 1.33 eV to phonons, so the emission peaks at 3.60 eV. Of that relaxation, 0.35 eV is the correction for the cell's size, mostly for the ions' polarisation beyond it. The motion and its forces are only those within the cell. By the forces that set off that motion, the phonons' mean energy is 61 meV, and so the Huang–Rhys factor is 22. That makes the band 0.67 eV wide at half its height in the cold, and 0.74 eV at 300 K. The two states' parabolas cross 2.4 eV up, which is the classical barrier to capture without light. Any error in HSE06's gap passes into these energies. Stiff modes rule the phonons' mean energy, and far softer ones the atoms' motion, so that Huang–Rhys factor can't be trusted. The hole is taken from its band's edge, though by this method it first traps itself in this crystal, by 0.86 eV, which would lower the zero-phonon line by as much. In our tests in GaN, this method's emission peaks were 0.15 to 0.9 eV too low.", "With the Fermi level at the valence-band top, the formation energy is −1.33 eV at a charge of +1. By these runs that charge is never stable.", "O₂ is taken as no richer than at 1000 K and 1 bar, and all else is at 0 K. With the Fermi level less than 2.77 eV above the valence-band top, or less than 0.86 eV below the conduction-band bottom, its energy is below zero, so it would form until it had pushed the Fermi level back. No growth is in equilibrium with so unstable a crystal. Its own atoms' chemical potentials are on average 0.07 eV higher than those that are used, and one element's may be many times that, which would shift the formation energies, but not the levels.", "The charge −1 is stable by only 0.03 eV, which is within this method's error, so it may not be stable at all. Only the nearest neighbours are listed, so longer bonds may be left out. HSE06 often makes so wide a gap too narrow, by a few tenths of an eV or, in the widest, by over 2 eV, so levels may lie further from one edge or both than is given, and one just inside the true gap may be missed. The edges' error also passes into the formation energies of charged states, and of those with a shallow or localised carrier."]}, "run_times": {"this_property": ["Our DFT code, r²SCAN single point (18 atoms, 36 k-points): 9 s on 4 vCPUs (AMD EPYC).", "Our DFT code, HSE06 single point with band energies (18 atoms, 24 k-points, bands at 1 k-point): 59 s on 16 vCPUs (AMD EPYC).", "Our DFT code, r²SCAN single point with band energies (18 atoms, 75 k-points, bands at 4 k-points): 16 s on 4 vCPUs (AMD EPYC).", "Our DFT code, r²SCAN DFPT Γ-point phonons, permittivity and Born charges with their ground state (18 atoms, 36 k-points, further k-points of its own for the field's response): 51 s on 16 vCPUs (AMD EPYC).", "pydefect, finite-size charge corrections, 17 runs: 2 to 4 s each on 4 vCPUs, summing to 42 s.", "Its runs, timed or not, include those on the perfect crystal, and any on an element, but not those behind its hull of competing phases."]}}